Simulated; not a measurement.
{"formula": "La2CoSn2", "space_group": "C2/m", "property": "Bader charges", "method": {"name": "r²SCAN, with Bader's analysis of the density", "program": "our DFT code", "known_error": "In our tests on over 100 crystals, our DFT code's and VASP's mean charges of an element differed by 0.01 e in the median, and by about 0.3 e at most, in perchlorates, where our DFT code's match a calculation with all the electrons."}, "notes": ["Sites are numbered by element in the order of the structure's list, and are given only where an element's atoms differ by 0.05 e or more.", "A Bader charge is not an oxidation state: in a salt it's usually smaller, and in an alloy it also counts how the atoms share the space.", "Our own script averages the atoms' charges, and gives any maximum of the density on a bond between two like atoms of a non-metal or metalloid to those atoms.", "Electrons between the atoms, as in an electride, count as an atom's unless the density has a maximum there.", "The values leave out spin–orbit coupling.", "The remaining notes are on the crystal's structure and ground state.", "r²SCAN puts the magnetic metals Cr, Fe and Co too low in energy beside many of their compounds, so one that has been made can seem unstable, most of all where that element is among its competing phases.", "r²SCAN can give a metal moments that are too large, or that the real one lacks, and can choose the wrong order."], "structure": {"cell": {"a": 11.621, "b": 4.671, "c": 11.555, "beta": 118.76}, "sites": [["La", "4i", -0.0226, 0, 0.158], ["La", "4i", 0.1946, 0, 0.6101], ["Co", "4i", 0.2626, 0, 0.1763], ["Sn", "4i", 0.349, 0, 0.9333], ["Sn", "4i", 0.4937, 0, 0.6239]], "relaxed_in": "r²SCAN", "starting_structure": "a calculated one from the Alexandria database"}, "values": {"mean_charges_e": {"La": 1.36, "Co": -0.53, "Sn": -1.09}, "charges_of_unlike_sites_e": {"La1": 1.39, "La2": 1.33, "Sn1": -0.9, "Sn2": -1.29}, "mean_basin_volumes_Å3": {"La": 25.3, "Co": 21.0, "Sn": 33.0}}, "ground_state": {"method": "r²SCAN", "program": "our DFT code", "energy_above_hull_meV_per_atom": 123, "magnetic_order": "antiferromagnetic"}, "run_times": {"this_property": ["Our DFT code, r²SCAN single point with Bader charges (20 atoms, 242 k-points, spin-polarised): 7.1 min on 16 vCPUs (Intel Xeon)."]}}